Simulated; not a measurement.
{"material": "VNi₃ on AlN(10-10)", "family": "contacts to nitride semiconductors", "design": {"semiconductor": "AlN", "face": "(10-10)", "contact": "VNi3"}, "name": "VNi₃ on AlN(10-10)", "semiconductor": "AlN", "semiconductor_face": "(10-10)", "contact": "VNi3", "contact_structure": "relaxed from COD 1537762", "contact_space_group": "I4/mmm", "spin": "none, so any magnetic order is left out", "terminating_element": null, "segregated_element": null, "method": "Periodic cells of alternating semiconductor and contact, each with two interfaces and its own orientation of the contact, which takes the strain. The learned potential PET-MAD chose each cell's endings and arrangement. Our DFT code then relaxed all but the semiconductor's middle in r²SCAN (PAW, 480 eV). A barrier joins r²SCAN's Fermi level to the bulk's HSE06 band edges through the electrostatic potential in that middle, with spin–orbit coupling in the valence edge. It and the interface energy are means of the cell's two interfaces. The interface energy is against the bulk semiconductor and the strained contact, whose strain energy is the learned potential's, at the chemical potentials given, which are in the middle of any range that is left free, and against the pure element for any added atoms. That with no reservoir has each cell at the potentials that favour it least, of those that the two crystals allow. A relaxation has settled once its forces are under 0.12 eV/Å and the next step promises under 0.03 eV, or once they are under 0.35 eV/Å and two steps have gained under 0.03 eV.", "check_against_measurements": {"summary": "This method failed its comparison with measurements on such contacts. Against published electron barriers of 13 contacts on GaN and AlN, it was 1.16 eV off (root mean square), though studies of n-type and p-type layers differ by more than that among themselves. Within one study, the difference between two contacts was 1.00 eV off, which is worse than the 0.42 eV of predicting none. AlGaN₂, BN, most compounds and interface energies are unchecked. That comparison came before the search was made to favour stoichiometric faces, and a rerun of most of its cases was still worse than predicting none. The calculated gaps of GaN and AlN are 3.15 and 5.61 eV, against a measured 3.43 (Liu et al., MRS Proceedings) and 6.02 (Physical Review B 82, 075208, 2010). So these values are this method's, and aren't known to be a real contact's.", "properties": {}}, "notes": ["with one cell, the barrier is that of the arrangement found, and another search could give a different one", "every interface is clean and at 0 K; the search lets the outer 3 to 4 Å of each crystal mix, which for a reactive metal can take up most or all of the contact, as that may be only 11 Å thick", "the search is short and can miss the lowest arrangement, and the barriers have no image lowering or band bending", "the k-mesh is shifted to leave out the zone's centre, so states at a band's very edge aren't sampled; a negative barrier means that the Fermi level lies in the band, and its size is rough", "VASP supplied the band edges' small steps from the k-mesh to the true extrema, and the spin–orbit shift", "in choosing the cells, any more or less N than a stoichiometric face has was priced at whichever end of the semiconductor's range of chemical potentials favours it least"], "electron_barrier_eV": 2.78, "hole_barrier_eV": 2.82, "hse06_band_gap_eV": 5.61, "interface_energy_J_per_m2": 2.15, "interface_energy_with_no_reservoir_J_per_m2": 2.15, "values_are": "means over the cells", "cells_without_a_result": 0, "barrier_standard_error_eV": 0.27, "barrier_standard_error_is": "from the 0.27 eV by which such a contact's cells usually scatter", "chemical_potentials_against_the_elements_eV": {"Al": -1.63, "N": -1.63, "V": -0.45, "Ni": -0.15}, "cells": [{"contact_face": "(112)", "contact_strains_percent": [0.8, -4.5], "area_angstrom2": 61.8, "formula": "Al72N72Ni63V21", "electron_barrier_eV": 2.78, "hole_barrier_eV": 2.82, "interface_energy_J_per_m2": 2.15, "k_mesh": [6, 2, 1], "largest_force_eV_per_angstrom": 0.119, "relaxation_settled": true, "thickest_mixed_layer_angstrom": 0.0, "contact_atoms": 84, "contact_atoms_over_3.6_angstrom_from_the_semiconductors": 60, "structure_from_the_learned_potential": {"lattice_angstrom": [[0.0, 4.974, 0.0], [-12.424, 0.0, 0.0], [-5.715, -2.475, 38.932]], "species": ["V", "Ni", "Ni", "Ni", "Ni", "Ni", "Ni", "V", "V", "Ni", "Ni", "Ni", "Ni", "Ni", "Ni", "Ni", "Ni", "Ni", "Ni", "Ni", "Ni", "V", "V", "V", "N", "N", "Al", "Al", "Al", "Al", "N", "N", "Al", "Al", "Al", "N", "N", "Al", "N", "N", "N", "N", "N", "N", "Al", "Al", "Al", "Al", "N", "N", "N", "Al", "N", "Al", "Al", "Al", "Al", "N", "Al", "N", "Al", "N", "Al", "N", "Al", "N", "Al", "N", "Al", "N", "Al", "N", "Al", "N", "Al", "N", "Al", "N", "Al", "N", "Al", "N", "Al", "N", "Al", "N", "Al", "N", "Al", "N", "Al", "N", "Al", "N", "Al", "N", "Al", "N", "Al", "N", "Al", "N", "Al", "N", "Al", "N", "Al", "N", "Al", "N", "Al", "N", "Al", "N", "Al", "N", "Al", "N", "Al", "N", "Al", "N", "Al", "N", "Al", "N", "Al", "N", "Al", "N", "Al", "N", "Al", "N", "Al", "N", "Al", "Al", "N", "Al", "Al", "N", "N", "N", "Al", "Al", "Al", "Al", "N", "N", "N", "N", "N", "N", "Al", "N", "N", "Al", "Al", "Al", "N", "N", "Al", "Al", "Al", "Al", "N", "N", "V", "V", "V", "Ni", "Ni", "Ni", "Ni", "Ni", "Ni", "Ni", "Ni", "Ni", "Ni", "Ni", "Ni", "V", "V", "Ni", "Ni", "Ni", "Ni", "Ni", "Ni", "V", "V", "V", "V", "Ni", "Ni", "Ni", "Ni", "Ni", "Ni", "Ni", "Ni", "Ni", "V", "V", "V", "Ni", "Ni", "Ni", "Ni", "Ni", "Ni", "Ni", "Ni", "Ni", "V", "V", "V", "Ni", "Ni", "Ni", "Ni", "Ni", "Ni", "Ni", "Ni", "Ni"], "cartesian_positions_angstrom": [[-0.876, 0.505, -15.439], [-0.87, 2.994, -15.407], [-2.949, 1.764, -15.448], [-9.151, 2.982, -15.324], [-5.009, 2.978, -15.343], [-2.963, 4.221, -15.437], [-11.232, 4.212, -15.396], [-5.054, 0.528, -15.337], [-9.187, 0.526, -15.295], [-11.221, 1.778, -15.367], [-7.11, 4.218, -15.326], [-7.1, 1.774, -15.297], [-1.524, 4.266, -13.475], [-1.517, 1.718, -13.471], [-3.576, 0.534, -13.475], [-11.869, 0.515, -13.448], [-9.842, 4.216, -13.387], [-5.634, 4.235, -13.389], [-7.759, 0.503, -13.314], [-5.678, 1.77, -13.224], [-9.818, 1.782, -13.214], [-3.511, 2.965, -13.09], [-12.0, 2.974, -13.051], [-7.738, 3.022, -13.024], [-9.248, 3.075, -11.348], [-6.291, 3.079, -11.346], [-9.298, 0.068, -11.234], [-6.222, 0.063, -11.22], [0.0, 0.068, -11.212], [-3.129, 0.065, -11.212], [-3.157, 3.108, -11.209], [-12.365, 3.109, -11.183], [-4.732, 2.49, -10.348], [-1.555, 2.509, -10.352], [-10.794, 2.491, -10.334], [-1.562, 0.618, -10.311], [-10.847, 0.607, -10.29], [-7.768, 2.478, -10.29], [-7.763, 0.599, -10.271], [-4.686, 0.607, -10.278], [-4.684, 3.083, -8.558], [-1.555, 3.088, -8.561], [-10.845, 3.082, -8.55], [-7.766, 3.081, -8.527], [-10.862, 4.98, -8.497], [-1.556, 4.987, -8.505], [-4.669, 4.979, -8.491], [-7.765, 4.975, -8.476], [-12.422, 0.599, -7.63], [-3.11, 0.599, -7.627], [-9.316, 0.597, -7.61], [-3.113, 2.499, -7.64], [-6.216, 0.597, -7.608], [-12.42, 2.499, -7.64], [-6.212, 2.49, -7.611], [-9.317, 2.49, -7.608], [-6.212, 0.011, -5.81], [-6.212, 3.088, -5.834], [-3.106, 0.014, -5.821], [-3.108, 3.087, -5.849], [0.0, 0.014, -5.823], [0.001, 3.087, -5.849], [-9.318, 0.012, -5.811], [-9.317, 3.088, -5.833], [-7.765, 2.501, -4.931], [-7.765, 0.602, -4.931], [-4.659, 2.501, -4.931], [-4.659, 0.602, -4.931], [-1.553, 2.501, -4.931], [-1.553, 0.602, -4.931], [-10.871, 2.501, -4.931], [-10.871, 0.602, -4.931], [-4.659, 0.014, -3.138], [-4.659, 3.089, -3.138], [-1.553, 0.014, -3.138], [-1.553, 3.089, -3.138], [-10.871, 0.014, -3.138], [-10.871, 3.089, -3.138], [-7.765, 0.014, -3.138], [-7.765, 3.089, -3.138], [-6.212, 2.501, -2.242], [-6.212, 0.602, -2.242], [-3.106, 2.501, -2.242], [-3.106, 0.602, -2.242], [0.0, 2.501, -2.242], [0.0, 0.602, -2.242], [-9.318, 2.501, -2.242], [-9.318, 0.602, -2.242], [-3.106, 0.014, -0.448], [-3.106, 3.089, -0.448], [0.0, 0.014, -0.448], [0.0, 3.089, -0.448], [-9.318, 0.014, -0.448], [-9.318, 3.089, -0.448], [-6.212, 0.014, -0.448], [-6.212, 3.089, -0.448], [-4.659, 2.501, 0.448], [-4.659, 0.602, 0.448], [-1.553, 2.501, 0.448], [-1.553, 0.602, 0.448], [-10.871, 2.501, 0.448], [-10.871, 0.602, 0.448], [-7.765, 2.501, 0.448], [-7.765, 0.602, 0.448], [-1.553, 0.014, 2.242], [-1.553, 3.089, 2.242], [-10.871, 0.014, 2.242], [-10.871, 3.089, 2.242], [-7.765, 0.014, 2.242], [-7.765, 3.089, 2.242], [-4.659, 0.014, 2.242], [-4.659, 3.089, 2.242], [-3.106, 2.501, 3.138], [-3.106, 0.602, 3.138], [0.0, 2.501, 3.138], [0.0, 0.602, 3.138], [-9.318, 2.501, 3.138], [-9.318, 0.602, 3.138], [-6.212, 2.501, 3.138], [-6.212, 0.602, 3.138], [0.0, 0.014, 4.931], [0.0, 3.089, 4.931], [-9.318, 0.014, 4.931], [-9.318, 3.089, 4.931], [-6.212, 0.014, 4.931], [-6.212, 3.089, 4.931], [-3.106, 0.014, 4.931], [-3.106, 3.089, 4.931], [-1.553, 2.502, 5.821], [-1.551, 0.602, 5.848], [-10.871, 2.499, 5.81], [-10.87, 0.602, 5.834], [-7.764, 2.5, 5.811], [-7.766, 0.603, 5.833], [-4.659, 2.502, 5.823], [-4.661, 0.602, 5.849], [-7.765, 4.979, 7.608], [-10.87, 4.979, 7.611], [-10.866, 3.086, 7.608], [-4.663, 4.989, 7.639], [-1.546, 4.989, 7.639], [-7.766, 3.086, 7.61], [-1.549, 3.089, 7.626], [-4.661, 3.089, 7.63], [-9.317, 2.49, 8.476], [-12.413, 2.496, 8.49], [-3.103, 2.505, 8.504], [-6.22, 2.496, 8.498], [-9.317, 0.597, 8.528], [-6.238, 0.599, 8.551], [-3.104, 0.606, 8.559], [-12.399, 0.6, 8.558], [-12.397, 3.099, 10.278], [-9.32, 3.088, 10.271], [-9.314, 4.966, 10.291], [-6.234, 3.097, 10.292], [-3.097, 3.111, 10.31], [-6.285, 4.981, 10.336], [-3.102, 5.002, 10.35], [-12.351, 4.982, 10.348], [-4.714, 0.628, 11.184], [-1.501, 0.628, 11.208], [-1.531, 2.557, 11.208], [-4.657, 2.56, 11.211], [-10.861, 2.553, 11.218], [-7.785, 2.558, 11.232], [-10.792, 0.593, 11.346], [-7.836, 0.589, 11.353], [-9.342, 0.55, 13.024], [-5.086, 0.492, 13.051], [-1.151, 0.487, 13.091], [-7.266, 4.284, 13.203], [-11.405, 4.27, 13.216], [-9.324, 2.999, 13.315], [-11.449, 1.761, 13.391], [-5.216, 3.012, 13.447], [-7.238, 1.743, 13.387], [-1.084, 3.03, 13.472], [-3.143, 4.212, 13.469], [-3.135, 1.79, 13.472], [-9.985, 4.271, 15.297], [-9.975, 1.744, 15.328], [-5.864, 4.274, 15.367], [-7.9, 3.024, 15.293], [-12.031, 3.026, 15.336], [-5.853, 1.738, 15.397], [-1.698, 1.746, 15.435], [-12.077, 0.502, 15.343], [-7.935, 0.505, 15.32], [-1.711, 4.261, 15.447], [-3.793, 0.517, 15.405], [-3.786, 3.002, 15.438], [-6.572, 0.518, 17.396], [-10.704, 0.52, 17.367], [-2.418, 0.525, 17.45], [-8.63, 4.252, 17.379], [-0.34, 4.256, 17.444], [-4.49, 4.256, 17.443], [-8.624, 1.762, 17.381], [-0.335, 1.758, 17.439], [-4.489, 1.756, 17.45], [-10.688, 3.009, 17.383], [-2.407, 3.006, 17.465], [-6.552, 3.01, 17.395], [-5.19, 3.009, 19.466], [-9.337, 3.006, 19.434], [-1.042, 3.006, 19.498], [-7.259, 1.767, 19.432], [-11.4, 1.766, 19.466], [-3.118, 1.767, 19.499], [-7.261, 4.246, 19.434], [-11.4, 4.247, 19.466], [-3.115, 4.246, 19.497], [-9.333, 0.522, 19.432], [-1.046, 0.522, 19.501], [-5.189, 0.519, 19.466], [-3.807, 0.518, 21.534], [-7.96, 0.525, 21.481], [-12.099, 0.521, 21.565], [-5.886, 4.256, 21.488], [-10.037, 4.256, 21.487], [-1.747, 4.252, 21.552], [-5.886, 1.757, 21.482], [-10.041, 1.758, 21.493], [-1.752, 1.762, 21.551], [-7.971, 3.007, 21.466], [-12.114, 3.009, 21.551], [-3.826, 3.011, 21.537]]}, "structure_relaxed_in_r2scan": {"lattice_angstrom": [[0.0, 4.974, 0.0], [-12.424, 0.0, 0.0], [-5.675, -2.471, 38.995]], "species": ["V", "Ni", "Ni", "Ni", "Ni", "Ni", "Ni", "V", "V", "Ni", "Ni", "Ni", "Ni", "Ni", "Ni", "Ni", "Ni", "Ni", "Ni", "Ni", "Ni", "V", "V", "V", "N", "N", "Al", "Al", "Al", "Al", "N", "N", "Al", "Al", "Al", "N", "N", "Al", "N", "N", "N", "N", "N", "N", "Al", "Al", "Al", "Al", "N", "N", "N", "Al", "N", "Al", "Al", "Al", "Al", "N", "Al", "N", "Al", "N", "Al", "N", "Al", "N", "Al", "N", "Al", "N", "Al", "N", "Al", "N", "Al", "N", "Al", "N", "Al", "N", "Al", "N", "Al", "N", "Al", "N", "Al", "N", "Al", "N", "Al", "N", "Al", "N", "Al", "N", "Al", "N", "Al", "N", "Al", "N", "Al", "N", "Al", "N", "Al", "N", "Al", "N", "Al", "N", "Al", "N", "Al", "N", "Al", "N", "Al", "N", "Al", "N", "Al", "N", "Al", "N", "Al", "N", "Al", "N", "Al", "N", "Al", "N", "Al", "N", "Al", "Al", "N", "Al", "Al", "N", "N", "N", "Al", "Al", "Al", "Al", "N", "N", "N", "N", "N", "N", "Al", "N", "N", "Al", "Al", "Al", "N", "N", "Al", "Al", "Al", "Al", "N", "N", "V", "V", "V", "Ni", "Ni", "Ni", "Ni", "Ni", "Ni", "Ni", "Ni", "Ni", "Ni", "Ni", "Ni", "V", "V", "Ni", "Ni", "Ni", "Ni", "Ni", "Ni", "V", "V", "V", "V", "Ni", "Ni", "Ni", "Ni", "Ni", "Ni", "Ni", "Ni", "Ni", "V", "V", "V", "Ni", "Ni", "Ni", "Ni", "Ni", "Ni", "Ni", "Ni", "Ni", "V", "V", "V", "Ni", "Ni", "Ni", "Ni", "Ni", "Ni", "Ni", "Ni", "Ni"], "cartesian_positions_angstrom": [[-0.852, 0.498, -15.48], [-0.874, 2.986, -15.44], [-2.945, 1.755, -15.468], [-9.152, 2.974, -15.37], [-5.005, 2.967, -15.396], [-2.959, 4.214, -15.455], [-11.231, 4.206, -15.417], [-5.039, 0.51, -15.371], [-9.172, 0.505, -15.334], [-11.221, 1.766, -15.398], [-7.102, 4.208, -15.347], [-7.097, 1.76, -15.317], [-1.518, 4.265, -13.501], [-1.512, 1.713, -13.498], [-3.568, 0.532, -13.476], [-11.874, 0.514, -13.451], [-9.844, 4.199, -13.422], [-5.625, 4.218, -13.421], [-7.762, 0.49, -13.324], [-5.667, 1.749, -13.307], [-9.81, 1.755, -13.324], [-3.507, 2.968, -13.115], [-12.001, 2.973, -13.069], [-7.751, 3.01, -13.005], [-9.239, 3.114, -11.261], [-6.3, 3.099, -11.304], [-9.28, 0.07, -11.243], [-6.238, 0.067, -11.243], [0.01, 0.079, -11.228], [-3.137, 0.072, -11.232], [-3.157, 3.114, -11.21], [-12.364, 3.118, -11.186], [-4.735, 2.501, -10.367], [-1.555, 2.516, -10.372], [-10.789, 2.505, -10.345], [-1.562, 0.624, -10.312], [-10.841, 0.622, -10.289], [-7.768, 2.495, -10.271], [-7.757, 0.623, -10.25], [-4.694, 0.618, -10.281], [-4.68, 3.09, -8.549], [-1.554, 3.093, -8.555], [-10.851, 3.092, -8.534], [-7.762, 3.094, -8.493], [-10.86, 4.99, -8.517], [-1.555, 4.993, -8.528], [-4.67, 4.988, -8.513], [-7.763, 4.987, -8.486], [-12.423, 0.603, -7.628], [-3.108, 0.603, -7.625], [-9.318, 0.605, -7.602], [-3.111, 2.504, -7.653], [-6.211, 0.604, -7.598], [-12.421, 2.505, -7.65], [-6.206, 2.498, -7.614], [-9.32, 2.5, -7.612], [-6.211, 0.013, -5.82], [-6.21, 3.09, -5.821], [-3.106, 0.016, -5.835], [-3.108, 3.088, -5.842], [-0.0, 0.016, -5.836], [0.0, 3.088, -5.84], [-9.319, 0.014, -5.821], [-9.318, 3.09, -5.82], [-7.765, 2.501, -4.931], [-7.765, 0.602, -4.931], [-4.659, 2.501, -4.931], [-4.659, 0.602, -4.931], [-1.553, 2.501, -4.931], [-1.553, 0.602, -4.931], [-10.871, 2.501, -4.931], [-10.871, 0.602, -4.931], [-4.659, 0.014, -3.138], [-4.659, 3.089, -3.138], [-1.553, 0.014, -3.138], [-1.553, 3.089, -3.138], [-10.871, 0.014, -3.138], [-10.871, 3.089, -3.138], [-7.765, 0.014, -3.138], [-7.765, 3.089, -3.138], [-6.212, 2.501, -2.242], [-6.212, 0.602, -2.242], [-3.106, 2.501, -2.242], [-3.106, 0.602, -2.242], [0.0, 2.501, -2.242], [0.0, 0.602, -2.242], [-9.318, 2.501, -2.242], [-9.318, 0.602, -2.242], [-3.106, 0.014, -0.448], [-3.106, 3.089, -0.448], [0.0, 0.014, -0.448], [0.0, 3.089, -0.448], [-9.318, 0.014, -0.448], [-9.318, 3.089, -0.448], [-6.212, 0.014, -0.448], [-6.212, 3.089, -0.448], [-4.659, 2.501, 0.448], [-4.659, 0.602, 0.448], [-1.553, 2.501, 0.448], [-1.553, 0.602, 0.448], [-10.871, 2.501, 0.448], [-10.871, 0.602, 0.448], [-7.765, 2.501, 0.448], [-7.765, 0.602, 0.448], [-1.553, 0.014, 2.242], [-1.553, 3.089, 2.242], [-10.871, 0.014, 2.242], [-10.871, 3.089, 2.242], [-7.765, 0.014, 2.242], [-7.765, 3.089, 2.242], [-4.659, 0.014, 2.242], [-4.659, 3.089, 2.242], [-3.106, 2.501, 3.138], [-3.106, 0.602, 3.138], [0.0, 2.501, 3.138], [0.0, 0.602, 3.138], [-9.318, 2.501, 3.138], [-9.318, 0.602, 3.138], [-6.212, 2.501, 3.138], [-6.212, 0.602, 3.138], [0.0, 0.014, 4.931], [0.0, 3.089, 4.931], [-9.318, 0.014, 4.931], [-9.318, 3.089, 4.931], [-6.212, 0.014, 4.931], [-6.212, 3.089, 4.931], [-3.106, 0.014, 4.931], [-3.106, 3.089, 4.931], [-1.553, 2.502, 5.834], [-1.552, 0.601, 5.841], [-10.872, 2.5, 5.819], [-10.872, 0.604, 5.82], [-7.764, 2.5, 5.82], [-7.765, 0.604, 5.819], [-4.659, 2.503, 5.835], [-4.66, 0.602, 5.839], [-7.764, 4.987, 7.611], [-10.877, 4.986, 7.613], [-10.873, 3.092, 7.597], [-4.662, 4.993, 7.649], [-1.549, 4.992, 7.652], [-7.766, 3.093, 7.6], [-1.552, 3.091, 7.624], [-4.66, 3.091, 7.626], [-9.321, 2.501, 8.484], [-12.413, 2.503, 8.511], [-3.105, 2.508, 8.525], [-6.223, 2.505, 8.514], [-9.321, 0.609, 8.492], [-6.233, 0.608, 8.532], [-3.106, 0.609, 8.552], [-12.404, 0.605, 8.547], [-12.391, 3.107, 10.278], [-9.328, 3.111, 10.248], [-9.317, 4.983, 10.27], [-6.244, 3.111, 10.286], [-3.1, 3.114, 10.308], [-6.296, 4.994, 10.342], [-3.107, 5.006, 10.37], [-12.35, 4.991, 10.365], [-4.722, 0.635, 11.182], [-1.506, 0.632, 11.206], [-1.524, 2.562, 11.228], [-4.67, 2.569, 11.224], [-10.847, 2.556, 11.24], [-7.804, 2.559, 11.24], [-10.785, 0.614, 11.301], [-7.845, 0.628, 11.259], [-9.345, 0.534, 13.003], [-5.093, 0.495, 13.066], [-1.163, 0.49, 13.111], [-7.285, 4.256, 13.313], [-11.427, 4.248, 13.301], [-9.332, 2.987, 13.318], [-11.47, 1.744, 13.418], [-5.22, 3.011, 13.444], [-7.25, 1.725, 13.419], [-1.103, 3.03, 13.471], [-3.159, 4.21, 13.492], [-3.152, 1.789, 13.495], [-9.999, 4.259, 15.31], [-9.994, 1.735, 15.342], [-5.876, 4.266, 15.39], [-7.924, 3.006, 15.327], [-12.058, 3.011, 15.366], [-5.866, 1.732, 15.412], [-1.714, 1.74, 15.449], [-12.091, 0.494, 15.39], [-7.944, 0.5, 15.363], [-1.728, 4.254, 15.462], [-3.799, 0.512, 15.433], [-3.821, 2.997, 15.472], [-6.567, 0.512, 17.429], [-10.696, 0.51, 17.4], [-2.408, 0.516, 17.483], [-8.627, 4.244, 17.406], [-0.337, 4.246, 17.469], [-4.482, 4.25, 17.467], [-8.623, 1.754, 17.408], [-0.333, 1.751, 17.463], [-4.482, 1.75, 17.473], [-10.68, 3.0, 17.401], [-2.4, 2.998, 17.481], [-6.546, 3.003, 17.418], [-5.175, 3.003, 19.494], [-9.324, 2.998, 19.463], [-1.026, 2.998, 19.525], [-7.246, 1.761, 19.462], [-11.386, 1.76, 19.494], [-3.103, 1.761, 19.525], [-7.248, 4.241, 19.464], [-11.386, 4.239, 19.494], [-3.101, 4.241, 19.523], [-9.319, 0.514, 19.461], [-1.03, 0.514, 19.527], [-5.175, 0.513, 19.493], [-3.782, 0.514, 21.559], [-7.941, 0.518, 21.505], [-12.077, 0.512, 21.589], [-5.867, 4.252, 21.52], [-10.012, 4.247, 21.52], [-1.722, 4.245, 21.581], [-5.867, 1.751, 21.515], [-10.016, 1.752, 21.526], [-1.726, 1.756, 21.58], [-7.949, 2.999, 21.507], [-12.092, 3.001, 21.587], [-3.803, 3.004, 21.57]]}}], "run_times": ["structure search with the learned potential PET-MAD, 4 runs (179 to 228 atoms): 973 to 2,347 s each on 16 vCPUs (AMD EPYC).", "r²SCAN relaxation in our DFT code (228 atoms): 624 s on 16 vCPUs (AMD EPYC).", "r²SCAN single point in our DFT code (228 atoms): 4,498 s on 16 vCPUs (Intel Xeon)."]}